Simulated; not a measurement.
{"material": "amorphous Sc₀.₇Ta₀.₃O₁.₈ on GaN", "family": "amorphous insulators on GaN and silicon carbide", "design": {"channel": "GaN", "host": "Sc", "guest": "Ta", "share": 0.3, "nitrogen": 0}, "what": "one periodic stack of amorphous Sc₀.₇Ta₀.₃O₁.₈ and GaN(0001), with two interfaces", "formula": "Ga120Sc28Ta12H18N120O81", "method": "Quenched from the melt with the learned potential PET-MAD, and partly relaxed in r²SCAN with the channel's inner planes held. The barriers use this stack's line-up, HSE06 edges for the channel, and dielectric-dependent PBE0 edges for the vibrating glass. The channel is two mirrored halves, whose backs are capped with hydrogen and face each other across a gap.", "check_against_measurements": {"summary": "Barriers for holes were compared with 18 photoemission values from three groups, mostly of simple oxides on GaN. A change of insulator within one group's values was 0.63 eV off, against 1.03 eV for predicting no change, but among the metal oxides alone it was hardly better than predicting no change. Barriers for electrons failed the same check (1.6 eV off, no better than no change), and oxynitrides, the interface's own dipole and the other properties are unchecked.", "properties": {"barrier for holes": {"bar": "missed, with an error in a change of 0.63 eV, where 0.5 was allowed and predicting no change gives 1.03", "least_change_taken_as_resolved": "0.65 eV"}}, "failed": {"barrier for electrons": "an error in a change of 1.63 eV, against a bar of 0.50 and 1.60 for predicting no change"}}, "known_limit": "Against 12 measured cases on GaN and SiC, ten of this method's conduction edges were within about 0.8 eV, as often high as low. MgO's was about 3 eV too low, and that of an oxide of Al and Ti 1.5 eV too high. So a change in the barrier for electrons between insulators was no better than predicting none.", "caveats": ["By our own rule, a cell is partly crystallised if its cations' strongest Bragg peak is over half a perfect crystal's. Glassy ones have 0.15 to 0.4 of it, and some lie between.", "The hybrid's gaps of these glasses can miss those of real films by about 2 eV either way. Silica's is 9.9 eV against a measured 8.9 (Afanas'ev and Stesmans, 2000), and MgO's barriers on GaN are 2.3 eV for holes and 0.1 for electrons, against a measured 1.2 and 2.8 (Supardan and colleagues, 2019)."], "quench_ps": 13.8, "partly_crystallised": false, "strongest_bragg_peak_of_the_cations": 0.208, "barriers_ev": {"electrons": 1.547, "holes": 1.148}, "r2scan_gap_at_one_k_point_ev": 2.411, "largest_force_left_ev_angstrom": 0.15, "structure_from_learned_potential": {"lattice_angstrom": [[9.567, 5.524, 0.0], [-9.567, 5.524, 0.0], [0.0, 0.0, 46.344]], "sites_fractional": [["Ga", 0.0045, 0.5001, 0.604], ["Ga", 0.1675, 0.8381, 0.6063], ["Ga", 0.9986, 0.0026, 0.6093], ["Ga", 0.167, 0.339, 0.6025], ["Ga", 0.336, 0.6725, 0.6034], ["Ga", 0.3326, 0.1694, 0.6061], ["Ga", 0.4966, 0.4981, 0.6029], ["Ga", 0.663, 0.8364, 0.6049], ["Ga", 0.4994, 0.0029, 0.6067], ["Ga", 0.667, 0.3368, 0.6057], ["Ga", 0.8348, 0.6706, 0.603], ["Ga", 0.8309, 0.1677, 0.6048], ["N", 0.1679, 0.6722, 0.5911], ["N", 0.3334, 0.0025, 0.5923], ["N", 0.1649, 0.1681, 0.5926], ["N", 0.3337, 0.5047, 0.59], ["N", 0.5, 0.8395, 0.5908], ["N", 0.4995, 0.3322, 0.5907], ["N", 0.6657, 0.6691, 0.5911], ["N", 0.8333, 0.0007, 0.5924], ["N", 0.6645, 0.1683, 0.5919], ["N", 0.8358, 0.5014, 0.5917], ["N", 0.0025, 0.8408, 0.5921], ["N", 0.9967, 0.3326, 0.59], ["Ga", 0.1668, 0.6679, 0.5492], ["Ga", 0.3335, 0.0001, 0.5499], ["Ga", 0.1661, 0.1657, 0.55], ["Ga", 0.3337, 0.5008, 0.5484], ["Ga", 0.5003, 0.8348, 0.5491], ["Ga", 0.4998, 0.3322, 0.5491], ["Ga", 0.6666, 0.6674, 0.549], ["Ga", 0.8341, 0.0, 0.55], ["Ga", 0.666, 0.1666, 0.5497], ["Ga", 0.8333, 0.4995, 0.5493], ["Ga", 0.0012, 0.8356, 0.5498], ["Ga", 0.9991, 0.3331, 0.5485], ["N", 0.0, 0.5, 0.5356], ["N", 0.1667, 0.8333, 0.5356], ["N", 0.0, 0.0, 0.5356], ["N", 0.1667, 0.3333, 0.5356], ["N", 0.3333, 0.6667, 0.5356], ["N", 0.3333, 0.1667, 0.5356], ["N", 0.5, 0.5, 0.5356], ["N", 0.6667, 0.8333, 0.5356], ["N", 0.5, 0.0, 0.5356], ["N", 0.6667, 0.3333, 0.5356], ["N", 0.8333, 0.6667, 0.5356], ["N", 0.8333, 0.1667, 0.5356], ["Ga", 0.0, 0.5, 0.4933], ["Ga", 0.1667, 0.8333, 0.4933], ["Ga", 0.0, 0.0, 0.4933], ["Ga", 0.1667, 0.3333, 0.4933], ["Ga", 0.3333, 0.6667, 0.4933], ["Ga", 0.3333, 0.1667, 0.4933], ["Ga", 0.5, 0.5, 0.4933], ["Ga", 0.6667, 0.8333, 0.4933], ["Ga", 0.5, 0.0, 0.4933], ["Ga", 0.6667, 0.3333, 0.4933], ["Ga", 0.8333, 0.6667, 0.4933], ["Ga", 0.8333, 0.1667, 0.4933], ["N", 0.1667, 0.6667, 0.4795], ["N", 0.3333, 1.0, 0.4795], ["N", 0.1667, 0.1667, 0.4795], ["N", 0.3333, 0.5, 0.4795], ["N", 0.5, 0.8333, 0.4795], ["N", 0.5, 0.3333, 0.4795], ["N", 0.6667, 0.6667, 0.4795], ["N", 0.8333, 1.0, 0.4795], ["N", 0.6667, 0.1667, 0.4795], ["N", 0.8333, 0.5, 0.4795], ["N", 0.0, 0.8333, 0.4795], ["N", 1.0, 0.3333, 0.4795], ["Ga", 0.1667, 0.6667, 0.4373], ["Ga", 0.3333, 1.0, 0.4373], ["Ga", 0.1667, 0.1667, 0.4373], ["Ga", 0.3333, 0.5, 0.4373], ["Ga", 0.5, 0.8333, 0.4373], ["Ga", 0.5, 0.3333, 0.4373], ["Ga", 0.6667, 0.6667, 0.4373], ["Ga", 0.8333, 1.0, 0.4373], ["Ga", 0.6667, 0.1667, 0.4373], ["Ga", 0.8333, 0.5, 0.4373], ["Ga", 0.0, 0.8333, 0.4373], ["Ga", 1.0, 0.3333, 0.4373], ["N", 0.0, 0.5, 0.4235], ["N", 0.1667, 0.8333, 0.4235], ["N", 0.0, 0.0, 0.4235], ["N", 0.1667, 0.3333, 0.4235], ["N", 0.3333, 0.6667, 0.4235], ["N", 0.3333, 0.1667, 0.4235], ["N", 0.5, 0.5, 0.4235], ["N", 0.6667, 0.8333, 0.4235], ["N", 0.5, 0.0, 0.4235], ["N", 0.6667, 0.3333, 0.4235], ["N", 0.8333, 0.6667, 0.4235], ["N", 0.8333, 0.1667, 0.4235], ["Ga", 0.0, 0.5, 0.3813], ["Ga", 0.1667, 0.8333, 0.3813], ["Ga", 0.0, 0.0, 0.3813], ["Ga", 0.1667, 0.3333, 0.3813], ["Ga", 0.3333, 0.6667, 0.3813], ["Ga", 0.3333, 0.1667, 0.3813], ["Ga", 0.5, 0.5, 0.3813], ["Ga", 0.6667, 0.8333, 0.3813], ["Ga", 0.5, 0.0, 0.3813], ["Ga", 0.6667, 0.3333, 0.3813], ["Ga", 0.8333, 0.6667, 0.3813], ["Ga", 0.8333, 0.1667, 0.3813], ["N", 0.1667, 0.6667, 0.3674], ["N", 0.3333, 1.0, 0.3674], ["N", 0.1667, 0.1667, 0.3674], ["N", 0.3333, 0.5, 0.3674], ["N", 0.5, 0.8333, 0.3674], ["N", 0.5, 0.3333, 0.3674], ["N", 0.6667, 0.6667, 0.3674], ["N", 0.8333, 1.0, 0.3674], ["N", 0.6667, 0.1667, 0.3674], ["N", 0.8333, 0.5, 0.3674], ["N", 0.0, 0.8333, 0.3674], ["N", 1.0, 0.3333, 0.3674], ["H", 0.3333, 1.0, 0.3454], ["H", 0.1667, 0.1667, 0.3454], ["H", 0.3333, 0.5, 0.3454], ["H", 0.5, 0.8333, 0.3454], ["H", 0.6667, 0.6667, 0.3454], ["H", 0.6667, 0.1667, 0.3454], ["H", 0.8333, 0.5, 0.3454], ["H", 0.0, 0.8333, 0.3454], ["H", 1.0, 0.3333, 0.3454], ["Ga", 0.0022, 0.5044, 0.0011], ["Ga", 0.1683, 0.8318, 0.9978], ["Ga", 0.0013, 0.0014, 0.0013], ["Ga", 0.1664, 0.3351, 0.0021], ["Ga", 0.3325, 0.666, 0.9979], ["Ga", 0.3324, 0.1681, 0.0015], ["Ga", 0.5002, 0.5048, 0.0034], ["Ga", 0.6687, 0.8332, 0.999], ["Ga", 0.4989, 0.0015, 0.9983], ["Ga", 0.6682, 0.3348, 0.9996], ["Ga", 0.8275, 0.6658, 0.0007], ["Ga", 0.8314, 0.1645, 0.0004], ["N", 0.1685, 0.6692, 0.0141], ["N", 0.3321, 0.0001, 0.0134], ["N", 0.1659, 0.1674, 0.0149], ["N", 0.3316, 0.5021, 0.0151], ["N", 0.502, 0.8351, 0.0118], ["N", 0.5015, 0.3354, 0.0138], ["N", 0.6663, 0.6709, 0.0153], ["N", 0.8321, 0.9992, 0.0141], ["N", 0.666, 0.1663, 0.0135], ["N", 0.8335, 0.5019, 0.0142], ["N", 0.0002, 0.832, 0.0124], ["N", 0.9968, 0.3331, 0.0137], ["Ga", 0.1676, 0.6676, 0.0557], ["Ga", 0.3332, 0.9992, 0.0556], ["Ga", 0.1667, 0.1666, 0.0566], ["Ga", 0.3327, 0.501, 0.0566], ["Ga", 0.5003, 0.8334, 0.0548], ["Ga", 0.5007, 0.3334, 0.0562], ["Ga", 0.6673, 0.6682, 0.0568], ["Ga", 0.8327, 0.9996, 0.0561], ["Ga", 0.6663, 0.1663, 0.0557], ["Ga", 0.8334, 0.5001, 0.056], ["Ga", 0.0009, 0.8329, 0.0554], ["Ga", 0.9992, 0.3333, 0.0561], ["N", 0.0, 0.5, 0.0699], ["N", 0.1667, 0.8333, 0.0699], ["N", 0.0, 0.0, 0.0699], ["N", 0.1667, 0.3333, 0.0699], ["N", 0.3333, 0.6667, 0.0699], ["N", 0.3333, 0.1667, 0.0699], ["N", 0.5, 0.5, 0.0699], ["N", 0.6667, 0.8333, 0.0699], ["N", 0.5, 0.0, 0.0699], ["N", 0.6667, 0.3333, 0.0699], ["N", 0.8333, 0.6667, 0.0699], ["N", 0.8333, 0.1667, 0.0699], ["Ga", 0.0, 0.5, 0.1121], ["Ga", 0.1667, 0.8333, 0.1121], ["Ga", 0.0, 0.0, 0.1121], ["Ga", 0.1667, 0.3333, 0.1121], ["Ga", 0.3333, 0.6667, 0.1121], ["Ga", 0.3333, 0.1667, 0.1121], ["Ga", 0.5, 0.5, 0.1121], ["Ga", 0.6667, 0.8333, 0.1121], ["Ga", 0.5, 0.0, 0.1121], ["Ga", 0.6667, 0.3333, 0.1121], ["Ga", 0.8333, 0.6667, 0.1121], ["Ga", 0.8333, 0.1667, 0.1121], ["N", 0.1667, 0.6667, 0.1259], ["N", 0.3333, 1.0, 0.1259], ["N", 0.1667, 0.1667, 0.1259], ["N", 0.3333, 0.5, 0.1259], ["N", 0.5, 0.8333, 0.1259], ["N", 0.5, 0.3333, 0.1259], ["N", 0.6667, 0.6667, 0.1259], ["N", 0.8333, 1.0, 0.1259], ["N", 0.6667, 0.1667, 0.1259], ["N", 0.8333, 0.5, 0.1259], ["N", 0.0, 0.8333, 0.1259], ["N", 1.0, 0.3333, 0.1259], ["Ga", 0.1667, 0.6667, 0.1681], ["Ga", 0.3333, 1.0, 0.1681], ["Ga", 0.1667, 0.1667, 0.1681], ["Ga", 0.3333, 0.5, 0.1681], ["Ga", 0.5, 0.8333, 0.1681], ["Ga", 0.5, 0.3333, 0.1681], ["Ga", 0.6667, 0.6667, 0.1681], ["Ga", 0.8333, 1.0, 0.1681], ["Ga", 0.6667, 0.1667, 0.1681], ["Ga", 0.8333, 0.5, 0.1681], ["Ga", 0.0, 0.8333, 0.1681], ["Ga", 1.0, 0.3333, 0.1681], ["N", 0.0, 0.5, 0.1819], ["N", 0.1667, 0.8333, 0.1819], ["N", 0.0, 0.0, 0.1819], ["N", 0.1667, 0.3333, 0.1819], ["N", 0.3333, 0.6667, 0.1819], ["N", 0.3333, 0.1667, 0.1819], ["N", 0.5, 0.5, 0.1819], ["N", 0.6667, 0.8333, 0.1819], ["N", 0.5, 0.0, 0.1819], ["N", 0.6667, 0.3333, 0.1819], ["N", 0.8333, 0.6667, 0.1819], ["N", 0.8333, 0.1667, 0.1819], ["Ga", 0.0, 0.5, 0.2242], ["Ga", 0.1667, 0.8333, 0.2242], ["Ga", 0.0, 0.0, 0.2242], ["Ga", 0.1667, 0.3333, 0.2242], ["Ga", 0.3333, 0.6667, 0.2242], ["Ga", 0.3333, 0.1667, 0.2242], ["Ga", 0.5, 0.5, 0.2242], ["Ga", 0.6667, 0.8333, 0.2242], ["Ga", 0.5, 0.0, 0.2242], ["Ga", 0.6667, 0.3333, 0.2242], ["Ga", 0.8333, 0.6667, 0.2242], ["Ga", 0.8333, 0.1667, 0.2242], ["N", 0.1667, 0.6667, 0.238], ["N", 0.3333, 1.0, 0.238], ["N", 0.1667, 0.1667, 0.238], ["N", 0.3333, 0.5, 0.238], ["N", 0.5, 0.8333, 0.238], ["N", 0.5, 0.3333, 0.238], ["N", 0.6667, 0.6667, 0.238], ["N", 0.8333, 1.0, 0.238], ["N", 0.6667, 0.1667, 0.238], ["N", 0.8333, 0.5, 0.238], ["N", 0.0, 0.8333, 0.238], ["N", 1.0, 0.3333, 0.238], ["H", 0.3333, 1.0, 0.26], ["H", 0.1667, 0.1667, 0.26], ["H", 0.3333, 0.5, 0.26], ["H", 0.5, 0.8333, 0.26], ["H", 0.6667, 0.6667, 0.26], ["H", 0.6667, 0.1667, 0.26], ["H", 0.8333, 0.5, 0.26], ["H", 0.0, 0.8333, 0.26], ["H", 1.0, 0.3333, 0.26], ["Sc", 0.8291, 0.1734, 0.7279], ["Ta", 0.4688, 0.2959, 0.8842], ["O", 0.6405, 0.5096, 0.8037], ["O", 0.3558, 0.8802, 0.6995], ["O", 0.4971, 0.4844, 0.6421], ["O", 0.9836, 0.008, 0.9619], ["O", 0.9128, 0.9168, 0.9046], ["O", 0.7327, 0.3431, 0.8171], ["O", 0.6926, 0.3392, 0.9604], ["O", 0.9453, 0.3776, 0.7536], ["O", 0.3212, 0.1759, 0.9614], ["Sc", 0.0153, 0.343, 0.9393], ["O", 0.3641, 0.1506, 0.8586], ["Ta", 0.7049, 0.5029, 0.8411], ["O", 0.567, 0.601, 0.7496], ["O", 0.7027, 0.8296, 0.9575], ["Ta", 0.6316, 0.6274, 0.9335], ["O", 0.8315, 0.1758, 0.6447], ["O", 0.6612, 0.3336, 0.6459], ["O", 0.7772, 0.6856, 0.8524], ["O", 0.9124, 0.5621, 0.8541], ["O", 0.7786, 0.6323, 0.9621], ["Sc", 0.6891, 0.1939, 0.6708], ["O", 0.3387, 0.1677, 0.6461], ["O", 0.509, 0.4443, 0.9164], ["Sc", 0.7715, 0.3596, 0.7736], ["O", 0.5646, 0.7249, 0.9096], ["Sc", 0.3348, 0.3471, 0.943], ["Ta", 0.6269, 0.6663, 0.7873], ["O", 0.3171, 0.8165, 0.8315], ["Ta", 0.2178, 0.103, 0.7417], ["Ta", 0.2091, 0.5298, 0.6672], ["Sc", 0.5166, 0.8495, 0.813], ["O", 0.6582, 0.3312, 0.8689], ["O", 0.9348, 0.0966, 0.7015], ["Sc", 0.733, 0.6307, 0.7215], ["O", 0.644, 0.0647, 0.8158], ["O", 0.0064, 0.6355, 0.9084], ["Sc", 0.6585, 0.6581, 0.6594], ["Ta", 0.0981, 0.0918, 0.8935], ["O", 0.8553, 0.3178, 0.6976], ["O", 0.4988, 0.0315, 0.959], ["O", 0.1252, 0.6039, 0.693], ["O", 0.1152, 0.7072, 0.7409], ["O", 0.7626, 0.6135, 0.9097], ["O", 0.8814, 0.2577, 0.8562], ["Sc", 0.8466, 0.5162, 0.9385], ["O", 0.9529, 0.1416, 0.7572], ["O", 0.4918, 0.5247, 0.9639], ["O", 0.8791, 0.6136, 0.6966], ["O", 0.1699, 0.3397, 0.9623], ["Ta", 0.2863, 0.7225, 0.7291], ["O", 0.157, 0.3668, 0.6414], ["Sc", 0.0026, 0.198, 0.6649], ["O", 0.1599, 0.8419, 0.6471], ["Ta", 0.1213, 0.6802, 0.8342], ["Ta", 0.695, 0.1925, 0.8449], ["O", 0.4971, 0.9996, 0.6474], ["O", 0.0808, 0.1377, 0.8567], ["O", 0.6457, 0.0295, 0.7006], ["Ta", 0.5417, 0.8692, 0.8908], ["O", 0.4983, 0.1715, 0.692], ["O", 0.1288, 0.4812, 0.9102], ["O", 0.1184, 0.3324, 0.8034], ["Sc", 0.5033, 0.0483, 0.7288], ["O", 0.1897, 0.8378, 0.9579], ["O", 0.04, 0.5203, 0.6436], ["O", 0.3908, 0.663, 0.6973], ["O", 0.7378, 0.7756, 0.6932], ["O", 0.552, 0.4917, 0.697], ["O", 0.0032, 0.1702, 0.9156], ["O", 0.0089, 0.5128, 0.9608], ["O", 0.3803, 0.111, 0.7495], ["O", 0.418, 0.8568, 0.7532], ["O", 0.8376, 0.6758, 0.6428], ["O", 0.632, 0.8146, 0.6444], ["Sc", 0.5005, 0.3314, 0.6672], ["O", 0.6827, 0.8668, 0.7839], ["Sc", 0.0834, 0.3174, 0.8421], ["O", 0.1678, 0.0206, 0.7042], ["O", 0.5689, 0.8301, 0.8541], ["Sc", 0.3186, 0.9568, 0.8683], ["Sc", 0.9964, 0.6596, 0.6621], ["O", 0.3201, 0.664, 0.9593], ["Sc", 0.8853, 0.9478, 0.7702], ["O", 0.2097, 0.3956, 0.693], ["Sc", 0.1947, 0.673, 0.9327], ["Sc", 0.9714, 0.4614, 0.8839], ["Sc", 0.6604, 0.1786, 0.9344], ["Sc", 0.5157, 0.8564, 0.6735], ["O", 0.831, 0.1491, 0.9591], ["O", 0.8201, 0.5382, 0.7512], ["O", 0.8946, 0.83, 0.7361], ["Sc", 0.3174, 0.006, 0.6713], ["O", 0.344, 0.6772, 0.6438], ["O", 0.0455, 0.6572, 0.7986], ["O", 0.2754, 0.2577, 0.9024], ["O", 0.8376, 0.7612, 0.7905], ["O", 0.1912, 0.9849, 0.9019], ["O", 0.0988, 0.9803, 0.7701], ["Ta", 0.8491, 0.9951, 0.9363], ["Sc", 0.3262, 0.0215, 0.9391], ["Sc", 0.1109, 0.345, 0.7629], ["O", 0.6738, 0.1864, 0.7508], ["O", 0.4755, 0.6513, 0.807], ["Sc", 0.938, 0.9273, 0.694], ["O", 0.9948, 0.0243, 0.6495], ["O", 0.3559, 0.8335, 0.9006], ["Sc", 0.9279, 0.7342, 0.8824], ["O", 0.491, 0.1771, 0.9129], ["O", 0.5247, 0.4476, 0.8577], ["O", 0.2592, 0.2925, 0.7436], ["O", 0.1261, 0.5213, 0.8499], ["O", 0.5515, 0.0474, 0.8699], ["Sc", 0.9499, 0.5086, 0.7206], ["O", 0.8421, 0.3431, 0.9162], ["Sc", 0.9835, 0.7442, 0.7672], ["O", 0.1114, 0.8215, 0.8566], ["O", 0.261, 0.5492, 0.7456], ["O", 0.6947, 0.0111, 0.9133], ["Sc", 0.3841, 0.4911, 0.7205]]}, "structure_after_r2scan": {"lattice_angstrom": [[9.567, 5.524, 0.0], [-9.567, 5.524, 0.0], [0.0, 0.0, 46.344]], "sites_fractional": [["Ga", 0.0031, 0.4977, 0.6039], ["Ga", 0.1657, 0.835, 0.6064], ["Ga", 0.9974, 0.0004, 0.6092], ["Ga", 0.1657, 0.3366, 0.6024], ["Ga", 0.3345, 0.6697, 0.6036], ["Ga", 0.3312, 0.1666, 0.6061], ["Ga", 0.4953, 0.4951, 0.603], ["Ga", 0.6618, 0.8336, 0.6053], ["Ga", 0.4978, 0.9999, 0.6068], ["Ga", 0.6656, 0.3338, 0.6059], ["Ga", 0.8338, 0.6686, 0.6033], ["Ga", 0.8301, 0.1656, 0.605], ["N", 0.1668, 0.6697, 0.5912], ["N", 0.3319, 0.9998, 0.5924], ["N", 0.164, 0.166, 0.5926], ["N", 0.3329, 0.5026, 0.5901], ["N", 0.4987, 0.8368, 0.591], ["N", 0.4984, 0.3295, 0.5907], ["N", 0.6645, 0.6667, 0.5912], ["N", 0.8319, 0.9984, 0.5925], ["N", 0.6635, 0.1659, 0.592], ["N", 0.8345, 0.4994, 0.5919], ["N", 0.0014, 0.8386, 0.5921], ["N", 0.9956, 0.3305, 0.59], ["Ga", 0.1668, 0.6678, 0.5493], ["Ga", 0.3335, 0.9999, 0.5501], ["Ga", 0.166, 0.1654, 0.55], ["Ga", 0.3335, 0.5007, 0.5485], ["Ga", 0.5003, 0.8345, 0.5492], ["Ga", 0.4998, 0.332, 0.5492], ["Ga", 0.6664, 0.6672, 0.5492], ["Ga", 0.8339, 0.9998, 0.5501], ["Ga", 0.6659, 0.1663, 0.5499], ["Ga", 0.8332, 0.4993, 0.5495], ["Ga", 0.0011, 0.8354, 0.5499], ["Ga", 0.9988, 0.3327, 0.5486], ["N", 0.0, 0.5, 0.5356], ["N", 0.1667, 0.8333, 0.5356], ["N", 0.0, 0.0, 0.5356], ["N", 0.1667, 0.3333, 0.5356], ["N", 0.3333, 0.6667, 0.5356], ["N", 0.3333, 0.1667, 0.5356], ["N", 0.5, 0.5, 0.5356], ["N", 0.6667, 0.8333, 0.5356], ["N", 0.5, 0.0, 0.5356], ["N", 0.6667, 0.3333, 0.5356], ["N", 0.8333, 0.6667, 0.5356], ["N", 0.8333, 0.1667, 0.5356], ["Ga", 0.0, 0.5, 0.4933], ["Ga", 0.1667, 0.8333, 0.4933], ["Ga", 0.0, 0.0, 0.4933], ["Ga", 0.1667, 0.3333, 0.4933], ["Ga", 0.3333, 0.6667, 0.4933], ["Ga", 0.3333, 0.1667, 0.4933], ["Ga", 0.5, 0.5, 0.4933], ["Ga", 0.6667, 0.8333, 0.4933], ["Ga", 0.5, 0.0, 0.4933], ["Ga", 0.6667, 0.3333, 0.4933], ["Ga", 0.8333, 0.6667, 0.4933], ["Ga", 0.8333, 0.1667, 0.4933], ["N", 0.1667, 0.6667, 0.4795], ["N", 0.3333, 1.0, 0.4795], ["N", 0.1667, 0.1667, 0.4795], ["N", 0.3333, 0.5, 0.4795], ["N", 0.5, 0.8333, 0.4795], ["N", 0.5, 0.3333, 0.4795], ["N", 0.6667, 0.6667, 0.4795], ["N", 0.8333, 1.0, 0.4795], ["N", 0.6667, 0.1667, 0.4795], ["N", 0.8333, 0.5, 0.4795], ["N", 0.0, 0.8333, 0.4795], ["N", 1.0, 0.3333, 0.4795], ["Ga", 0.1667, 0.6667, 0.4373], ["Ga", 0.3333, 1.0, 0.4373], ["Ga", 0.1667, 0.1667, 0.4373], ["Ga", 0.3333, 0.5, 0.4373], ["Ga", 0.5, 0.8333, 0.4373], ["Ga", 0.5, 0.3333, 0.4373], ["Ga", 0.6667, 0.6667, 0.4373], ["Ga", 0.8333, 1.0, 0.4373], ["Ga", 0.6667, 0.1667, 0.4373], ["Ga", 0.8333, 0.5, 0.4373], ["Ga", 0.0, 0.8333, 0.4373], ["Ga", 1.0, 0.3333, 0.4373], ["N", 0.0, 0.5, 0.4235], ["N", 0.1667, 0.8333, 0.4235], ["N", 0.0, 0.0, 0.4235], ["N", 0.1667, 0.3333, 0.4235], ["N", 0.3333, 0.6667, 0.4235], ["N", 0.3333, 0.1667, 0.4235], ["N", 0.5, 0.5, 0.4235], ["N", 0.6667, 0.8333, 0.4235], ["N", 0.5, 0.0, 0.4235], ["N", 0.6667, 0.3333, 0.4235], ["N", 0.8333, 0.6667, 0.4235], ["N", 0.8333, 0.1667, 0.4235], ["Ga", 0.0, 0.5, 0.3813], ["Ga", 0.1667, 0.8333, 0.3813], ["Ga", 0.0, 0.0, 0.3813], ["Ga", 0.1667, 0.3333, 0.3813], ["Ga", 0.3333, 0.6667, 0.3813], ["Ga", 0.3333, 0.1667, 0.3813], ["Ga", 0.5, 0.5, 0.3813], ["Ga", 0.6667, 0.8333, 0.3813], ["Ga", 0.5, 0.0, 0.3813], ["Ga", 0.6667, 0.3333, 0.3813], ["Ga", 0.8333, 0.6667, 0.3813], ["Ga", 0.8333, 0.1667, 0.3813], ["N", 0.1667, 0.6667, 0.3674], ["N", 0.3333, 1.0, 0.3674], ["N", 0.1667, 0.1667, 0.3674], ["N", 0.3333, 0.5, 0.3674], ["N", 0.5, 0.8333, 0.3674], ["N", 0.5, 0.3333, 0.3674], ["N", 0.6667, 0.6667, 0.3674], ["N", 0.8333, 1.0, 0.3674], ["N", 0.6667, 0.1667, 0.3674], ["N", 0.8333, 0.5, 0.3674], ["N", 0.0, 0.8333, 0.3674], ["N", 1.0, 0.3333, 0.3674], ["H", 0.3333, 1.0, 0.3454], ["H", 0.1667, 0.1667, 0.3454], ["H", 0.3333, 0.5, 0.3454], ["H", 0.5, 0.8333, 0.3454], ["H", 0.6667, 0.6667, 0.3454], ["H", 0.6667, 0.1667, 0.3454], ["H", 0.8333, 0.5, 0.3454], ["H", 0.0, 0.8333, 0.3454], ["H", 1.0, 0.3333, 0.3454], ["Ga", 0.0042, 0.5028, 0.0011], ["Ga", 0.1697, 0.8301, 0.998], ["Ga", 0.0026, 0.9999, 0.0015], ["Ga", 0.1684, 0.3338, 0.0022], ["Ga", 0.3346, 0.6649, 0.998], ["Ga", 0.3336, 0.1667, 0.0015], ["Ga", 0.5013, 0.503, 0.0033], ["Ga", 0.6703, 0.8314, 0.9992], ["Ga", 0.5007, 0.0001, 0.9987], ["Ga", 0.67, 0.3332, 0.9996], ["Ga", 0.829, 0.664, 0.0007], ["Ga", 0.8328, 0.1624, 0.0004], ["N", 0.1703, 0.6678, 0.0141], ["N", 0.3336, 0.9989, 0.0135], ["N", 0.1673, 0.1661, 0.015], ["N", 0.3334, 0.5009, 0.0151], ["N", 0.5039, 0.834, 0.012], ["N", 0.5032, 0.334, 0.0138], ["N", 0.6677, 0.6689, 0.0153], ["N", 0.8335, 0.9976, 0.0142], ["N", 0.6679, 0.1652, 0.0136], ["N", 0.8355, 0.5004, 0.0141], ["N", 0.0014, 0.8303, 0.0126], ["N", 0.9984, 0.3314, 0.0137], ["Ga", 0.1677, 0.6674, 0.0557], ["Ga", 0.3332, 0.9991, 0.0556], ["Ga", 0.1668, 0.1667, 0.0566], ["Ga", 0.333, 0.501, 0.0565], ["Ga", 0.5005, 0.8333, 0.0549], ["Ga", 0.5008, 0.3332, 0.0561], ["Ga", 0.6673, 0.6679, 0.0568], ["Ga", 0.8327, 0.9994, 0.0561], ["Ga", 0.6665, 0.1662, 0.0557], ["Ga", 0.8336, 0.5, 0.056], ["Ga", 0.0008, 0.8325, 0.0554], ["Ga", 0.9993, 0.3331, 0.056], ["N", 0.0, 0.5, 0.0699], ["N", 0.1667, 0.8333, 0.0699], ["N", 0.0, 0.0, 0.0699], ["N", 0.1667, 0.3333, 0.0699], ["N", 0.3333, 0.6667, 0.0699], ["N", 0.3333, 0.1667, 0.0699], ["N", 0.5, 0.5, 0.0699], ["N", 0.6667, 0.8333, 0.0699], ["N", 0.5, 0.0, 0.0699], ["N", 0.6667, 0.3333, 0.0699], ["N", 0.8333, 0.6667, 0.0699], ["N", 0.8333, 0.1667, 0.0699], ["Ga", 0.0, 0.5, 0.1121], ["Ga", 0.1667, 0.8333, 0.1121], ["Ga", 0.0, 0.0, 0.1121], ["Ga", 0.1667, 0.3333, 0.1121], ["Ga", 0.3333, 0.6667, 0.1121], ["Ga", 0.3333, 0.1667, 0.1121], ["Ga", 0.5, 0.5, 0.1121], ["Ga", 0.6667, 0.8333, 0.1121], ["Ga", 0.5, 0.0, 0.1121], ["Ga", 0.6667, 0.3333, 0.1121], ["Ga", 0.8333, 0.6667, 0.1121], ["Ga", 0.8333, 0.1667, 0.1121], ["N", 0.1667, 0.6667, 0.1259], ["N", 0.3333, 1.0, 0.1259], ["N", 0.1667, 0.1667, 0.1259], ["N", 0.3333, 0.5, 0.1259], ["N", 0.5, 0.8333, 0.1259], ["N", 0.5, 0.3333, 0.1259], ["N", 0.6667, 0.6667, 0.1259], ["N", 0.8333, 1.0, 0.1259], ["N", 0.6667, 0.1667, 0.1259], ["N", 0.8333, 0.5, 0.1259], ["N", 0.0, 0.8333, 0.1259], ["N", 1.0, 0.3333, 0.1259], ["Ga", 0.1667, 0.6667, 0.1681], ["Ga", 0.3333, 1.0, 0.1681], ["Ga", 0.1667, 0.1667, 0.1681], ["Ga", 0.3333, 0.5, 0.1681], ["Ga", 0.5, 0.8333, 0.1681], ["Ga", 0.5, 0.3333, 0.1681], ["Ga", 0.6667, 0.6667, 0.1681], ["Ga", 0.8333, 1.0, 0.1681], ["Ga", 0.6667, 0.1667, 0.1681], ["Ga", 0.8333, 0.5, 0.1681], ["Ga", 0.0, 0.8333, 0.1681], ["Ga", 1.0, 0.3333, 0.1681], ["N", 0.0, 0.5, 0.1819], ["N", 0.1667, 0.8333, 0.1819], ["N", 0.0, 0.0, 0.1819], ["N", 0.1667, 0.3333, 0.1819], ["N", 0.3333, 0.6667, 0.1819], ["N", 0.3333, 0.1667, 0.1819], ["N", 0.5, 0.5, 0.1819], ["N", 0.6667, 0.8333, 0.1819], ["N", 0.5, 0.0, 0.1819], ["N", 0.6667, 0.3333, 0.1819], ["N", 0.8333, 0.6667, 0.1819], ["N", 0.8333, 0.1667, 0.1819], ["Ga", 0.0, 0.5, 0.2242], ["Ga", 0.1667, 0.8333, 0.2242], ["Ga", 0.0, 0.0, 0.2242], ["Ga", 0.1667, 0.3333, 0.2242], ["Ga", 0.3333, 0.6667, 0.2242], ["Ga", 0.3333, 0.1667, 0.2242], ["Ga", 0.5, 0.5, 0.2242], ["Ga", 0.6667, 0.8333, 0.2242], ["Ga", 0.5, 0.0, 0.2242], ["Ga", 0.6667, 0.3333, 0.2242], ["Ga", 0.8333, 0.6667, 0.2242], ["Ga", 0.8333, 0.1667, 0.2242], ["N", 0.1667, 0.6667, 0.238], ["N", 0.3333, 1.0, 0.238], ["N", 0.1667, 0.1667, 0.238], ["N", 0.3333, 0.5, 0.238], ["N", 0.5, 0.8333, 0.238], ["N", 0.5, 0.3333, 0.238], ["N", 0.6667, 0.6667, 0.238], ["N", 0.8333, 1.0, 0.238], ["N", 0.6667, 0.1667, 0.238], ["N", 0.8333, 0.5, 0.238], ["N", 0.0, 0.8333, 0.238], ["N", 1.0, 0.3333, 0.238], ["H", 0.3333, 1.0, 0.26], ["H", 0.1667, 0.1667, 0.26], ["H", 0.3333, 0.5, 0.26], ["H", 0.5, 0.8333, 0.26], ["H", 0.6667, 0.6667, 0.26], ["H", 0.6667, 0.1667, 0.26], ["H", 0.8333, 0.5, 0.26], ["H", 0.0, 0.8333, 0.26], ["H", 1.0, 0.3333, 0.26], ["Sc", 0.8211, 0.1626, 0.728], ["Ta", 0.47, 0.2864, 0.8844], ["O", 0.6388, 0.4997, 0.8039], ["O", 0.3485, 0.87, 0.6989], ["O", 0.4949, 0.4776, 0.642], ["O", 0.987, 0.0043, 0.9622], ["O", 0.9145, 0.9095, 0.9052], ["O", 0.733, 0.3351, 0.8177], ["O", 0.697, 0.3343, 0.9605], ["O", 0.9368, 0.366, 0.7538], ["O", 0.324, 0.1728, 0.9615], ["Sc", 0.0169, 0.3356, 0.9395], ["O", 0.3663, 0.1404, 0.8589], ["Ta", 0.7041, 0.4934, 0.8413], ["O", 0.558, 0.5887, 0.7503], ["O", 0.7062, 0.8257, 0.9582], ["Ta", 0.6352, 0.619, 0.9335], ["O", 0.83, 0.1714, 0.6447], ["O", 0.6565, 0.3255, 0.6459], ["O", 0.7787, 0.6771, 0.852], ["O", 0.9151, 0.5544, 0.8543], ["O", 0.7819, 0.6271, 0.9621], ["Sc", 0.6839, 0.1843, 0.6706], ["O", 0.3361, 0.1611, 0.646], ["O", 0.5111, 0.4372, 0.9163], ["Sc", 0.7638, 0.3488, 0.7738], ["O", 0.5766, 0.7223, 0.9095], ["Sc", 0.3359, 0.3425, 0.9427], ["Ta", 0.6202, 0.6549, 0.7878], ["O", 0.3185, 0.8092, 0.8322], ["Ta", 0.2092, 0.093, 0.7419], ["Ta", 0.204, 0.5232, 0.6673], ["Sc", 0.5166, 0.8411, 0.8144], ["O", 0.6604, 0.3238, 0.8693], ["O", 0.9252, 0.0862, 0.7011], ["Sc", 0.7249, 0.6199, 0.7219], ["O", 0.647, 0.0571, 0.8166], ["O", 0.01, 0.6286, 0.9085], ["Sc", 0.6543, 0.6505, 0.6596], ["Ta", 0.1006, 0.0842, 0.8938], ["O", 0.8477, 0.3082, 0.6979], ["O", 0.5018, 0.0275, 0.9594], ["O", 0.1177, 0.5945, 0.6932], ["O", 0.1077, 0.6975, 0.7407], ["O", 0.7646, 0.6015, 0.9096], ["O", 0.8848, 0.2511, 0.8568], ["Sc", 0.8503, 0.5103, 0.9385], ["O", 0.9469, 0.1299, 0.7567], ["O", 0.4943, 0.5179, 0.9637], ["O", 0.871, 0.6037, 0.6967], ["O", 0.1733, 0.3369, 0.9626], ["Ta", 0.2781, 0.7123, 0.7289], ["O", 0.1537, 0.3618, 0.6412], ["Sc", 0.0012, 0.1924, 0.6653], ["O", 0.1564, 0.8349, 0.647], ["Ta", 0.121, 0.6718, 0.8344], ["Ta", 0.6988, 0.1858, 0.8456], ["O", 0.4944, 0.9933, 0.6474], ["O", 0.0811, 0.129, 0.8573], ["O", 0.6384, 0.0202, 0.7006], ["Ta", 0.546, 0.8638, 0.8912], ["O", 0.4924, 0.1628, 0.692], ["O", 0.1321, 0.4735, 0.9104], ["O", 0.1114, 0.318, 0.8035], ["Sc", 0.4955, 0.0387, 0.7287], ["O", 0.1926, 0.8333, 0.9583], ["O", 0.0365, 0.5155, 0.6436], ["O", 0.3817, 0.6511, 0.6971], ["O", 0.7298, 0.7658, 0.6937], ["O", 0.544, 0.4824, 0.6973], ["O", 0.0075, 0.1636, 0.9161], ["O", 0.0132, 0.5083, 0.9609], ["O", 0.3715, 0.1005, 0.7492], ["O", 0.4107, 0.8473, 0.7525], ["O", 0.8351, 0.672, 0.643], ["O", 0.6283, 0.8077, 0.6445], ["Sc", 0.4963, 0.3234, 0.6675], ["O", 0.6754, 0.8547, 0.7844], ["Sc", 0.0864, 0.31, 0.8423], ["O", 0.1592, 0.0103, 0.7046], ["O", 0.5746, 0.8238, 0.8548], ["Sc", 0.3193, 0.9466, 0.8686], ["Sc", 0.9921, 0.653, 0.6626], ["O", 0.326, 0.6611, 0.9594], ["Sc", 0.8787, 0.9366, 0.7706], ["O", 0.1986, 0.3854, 0.693], ["Sc", 0.1978, 0.6669, 0.933], ["Sc", 0.9754, 0.4544, 0.8843], ["Sc", 0.6638, 0.1727, 0.9345], ["Sc", 0.5091, 0.8476, 0.6735], ["O", 0.834, 0.1447, 0.9593], ["O", 0.8139, 0.5281, 0.7513], ["O", 0.8868, 0.8207, 0.7361], ["Sc", 0.3119, 0.9986, 0.6714], ["O", 0.3397, 0.6713, 0.6439], ["O", 0.046, 0.6529, 0.7988], ["O", 0.2783, 0.2508, 0.9022], ["O", 0.8315, 0.7505, 0.7905], ["O", 0.1941, 0.978, 0.9025], ["O", 0.091, 0.9693, 0.7703], ["Ta", 0.8511, 0.988, 0.9366], ["Sc", 0.3287, 0.0172, 0.9396], ["Sc", 0.1022, 0.3334, 0.763], ["O", 0.6659, 0.1765, 0.7508], ["O", 0.4714, 0.6403, 0.8084], ["Sc", 0.9303, 0.9177, 0.6942], ["O", 0.9932, 0.0197, 0.6493], ["O", 0.3593, 0.8249, 0.901], ["Sc", 0.9286, 0.7248, 0.8825], ["O", 0.4936, 0.1701, 0.9133], ["O", 0.5243, 0.4371, 0.8576], ["O", 0.2515, 0.2829, 0.7434], ["O", 0.1281, 0.5138, 0.8497], ["O", 0.5568, 0.0406, 0.871], ["Sc", 0.9412, 0.4974, 0.7208], ["O", 0.8454, 0.337, 0.9164], ["Sc", 0.9776, 0.7346, 0.7674], ["O", 0.1128, 0.8132, 0.8571], ["O", 0.2521, 0.5391, 0.7455], ["O", 0.6987, 0.0054, 0.9139], ["Sc", 0.375, 0.4799, 0.7209]]}, "definitions": "The barrier for holes is the channel's valence edge less the insulator's, and that for electrons is the insulator's conduction edge less the channel's. By our own rule, the glass's valence edge passes over one filled level for every 20 anions, which in oxides usually puts it 0.2 to 0.7 eV under the highest, and with nitrogen can put it further. Its conduction edge passes over up to as many empty levels that are spread over fewer than ten atoms.", "run_times": ["r²SCAN and HSE06 on the channel's crystal (4 atoms): 11 s on 16 vCPUs (Intel Xeon).", "melt, quench and vibrations of the glass with PET-MAD, 6 runs (101 atoms): 3,150 to 4,320 s each on 4 vCPUs (AMD EPYC).", "r²SCAN relaxation of the glass in the DFT code, 6 runs (101 atoms): 267 to 1,305 s each on 16 vCPUs (AMD EPYC, Intel Xeon).", "levels of the glass in the DFT code, once with HSE06 and twice with dielectric-dependent PBE0, 6 runs (101 atoms): 251 to 356 s each on 16 vCPUs (AMD EPYC).", "melt and quench of the insulator on the channel with PET-MAD, 10 runs (289 atoms): 816 to 2,379 s each on 16 vCPUs (AMD EPYC, Intel Xeon).", "r²SCAN relaxation of the stack in the DFT code, 10 runs (379 atoms): 328 to 994 s each on 16 vCPUs (AMD EPYC, Intel Xeon)."]}